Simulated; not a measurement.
{"formula": "Y2Ni3RuAs4", "space_group": "P-4m2", "property": "plasma frequency and Fermi velocity", "method": {"name": "r²SCAN", "program": "The DFT code and BoltzTraP2 26.3.1", "known_error": "In our tests on 28 metals, its plasma frequencies missed the measured ones by 13% in the median and were mostly too high, most of all in the magnets Fe and FeSn, at 1.7 and 2.6 times the measured."}, "notes": ["BoltzTraP2 interpolated the bands from 2023 irreducible k-points. The sums over the Fermi surface are at 300 K, without spin–orbit coupling. The plasma frequency is Drude's, unscreened. All electrons are taken to have one mean free path λ, which isn't calculated. Correlations that make electrons heavier are left out.", "These are the figures of the magnetic order that is given, and can change much with that order."], "caution": "The crystal's structure or ground state is in some doubt; see the notes after the results.", "values": {"plasma_frequency_eV": 3.09, "rms_fermi_velocity_1e5_m_per_s": 5.04, "resistivity_times_mean_free_path_1e-16_ohm_m2": 28.7, "lowest_plasma_frequency_eV": 2.79, "highest_plasma_frequency_eV": 3.23, "resistivity_times_mean_free_path_along_best_axis_1e-16_ohm_m2": 25.5, "resistivity_times_mean_free_path_along_worst_axis_1e-16_ohm_m2": 38.1, "spin_polarisation_of_current_percent": 15}, "structure": {"cell": {"a": 4.124, "c": 9.553}, "sites": [["Y", "2g", 0, 0.5, 0.2552], ["Ni", "1a", 0, 0, 0], ["Ni", "2g", 0, 0.5, 0.6193], ["Ru", "1b", 0.5, 0.5, 0], ["As", "1c", 0.5, 0.5, 0.5], ["As", "1d", 0, 0, 0.5], ["As", "2g", 0, 0.5, 0.8607]], "relaxed_in": "r²SCAN", "starting_structure": "a calculated one from the Alexandria database"}, "ground_state": {"method": "r²SCAN", "program": "dft", "energy_above_hull_meV_per_atom": 82, "magnetic_order": "ferromagnetic", "kind_of_order_is_decided_in_this_method": false}, "notes_on_the_results": {"notes": ["The plasma frequency is 3.23 eV in the ab plane and 2.79 along c, with a root mean square of 3.09.", "The resistivity times λ is 25.5 × 10⁻¹⁶ Ω m² in the ab plane and 38.1 along c, with a harmonic mean of 28.7.", "The mean plasma frequency is 2.34 eV for the majority spin and 2.02 eV for the minority spin, which add in squares. In these sums the two spins have 0.16 and 0.08 states per eV and atom, with root-mean-square velocities of 4.66 and 5.74 × 10⁵ m/s. With one relaxation time, the current's spin polarisation is 15%, in favour of the majority spin.", "The remaining notes are on the crystal's structure and ground state.", "The magnetic order is undecided, since the lowest states are too close to rank with confidence. DFT often gives a metal weak moments that the real one lacks, so this one's may not be real."]}, "run_times": {"this_property": ["r²SCAN single point with band energies, 12 runs (10 atoms, 576 k-points, spin-polarised): from 20 s (bands at 56 k-points) to 82 s (bands at 675 k-points) on 16 vCPUs, summing to 11 min.", "BoltzTraP2, band interpolation and Boltzmann transport, 5 runs (10 atoms, 10 bands): from 3 s (56 irreducible k-points) to 34 s (2,023 irreducible k-points) on 4 vCPUs (Intel Xeon), summing to 57 s.", "Together these used 3.0 vCPU-hours."]}}